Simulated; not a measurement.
{"formula": "SmFeO3", "space_group": "Pnma", "property": "relaxed structure and ground state", "method": {"name": "PBE", "program": "VASP 6.6.1", "in_general": "The crystal is relaxed with density functional theory in VASP, a plane-wave PAW code, using PBE, a GGA functional, with spin. DFT starts from a learned potential's guess (PET-MAD or PET-OMat) where that lies near the starting structure, and from the starting structure too where the guess goes far. A few collinear magnetic orders are tried wherever a moment survives, and the relaxation keeps the starting symmetry unless such an order lowers it. All this is at 0 K, for perfectly ordered crystals, without zero-point energy, spin–orbit coupling, a Hubbard U or long-range dispersion forces. VASP gives the energies, forces and stresses, and our own optimiser moves the atoms and the cell, with the stress corrected for the finite cutoff.", "caveats": ["Sm's empty 4f level may really lie below the conduction band, and narrow the gap.", "Holding 4f in the core can leave false steps in formation energy against La and Lu, which keep it in the valence. We haven't measured them in PBE. A frozen 4f shell overstates the lanthanides' contraction. In our r²SCAN tests against measured cells, insulators' volumes were typically 2% too large with Pr or Nd and 1 to 2% too small with Dy to Tm, against 0.5% too large with Y, La or Lu.", "Our PAW files hold the 4f electrons of Sm in the core, as those of a trivalent ion, so its 4f moments and levels are left out unless a method treats that shell by name."]}, "notes": ["Sm is calculated as trivalent, with its 4f electrons held in the core, so their moment and levels are left out.", "Holding 4f in the core can leave false steps in formation energy against La and Lu, which keep it in the valence. We haven't measured them in PBE. A frozen 4f shell overstates the lanthanides' contraction. In our r²SCAN tests against measured cells, insulators' volumes were typically 2% too large with Pr or Nd and 1 to 2% too small with Dy to Tm, against 0.5% too large with Y, La or Lu. Sm's empty 4f level may really lie below the conduction band, and narrow the gap."], "structure": {"cell": {"a": 5.697, "b": 7.727, "c": 5.388}, "sites": [["Sm", "4c", 0.0663, 0.25, 0.5173], ["Fe", "4a", 0, 0, 0], ["O", "4c", 0.4687, 0.25, 0.4003], ["O", "8d", 0.1983, 0.5519, 0.301]], "relaxed_in": "PBE", "starting_structure": "a measured one from the Crystallography Open Database", "before_relaxation": {"space_group": "Pnma", "cell": {"a": 5.592, "b": 7.706, "c": 5.398}, "sites": [["Sm", "4c", 0.0555, 0.25, 0.5147], ["Fe", "4a", 0, 0, 0], ["O", "4c", 0.474, 0.25, 0.408], ["O", "8d", 0.199, 0.545, 0.303]]}}, "values": {"volume_Å3_per_atom": 11.86, "density_g_per_cm3": 7.12, "formation_energy_eV_per_atom": -2.378, "band_gap_eV": 0.6, "least_direct_gap_eV": 0.6, "magnetic_order_without_4f_moments": "antiferromagnetic", "net_spin_moment_without_4f_moments_μB_per_formula_unit": 0.0, "largest_atomic_spin_moment_without_4f_moments_μB": 3.55}, "measured": ["Measured at an unlisted temperature: a = 5.592 Å, b = 7.706 Å and c = 5.398 Å (Sangaletti et al., Journal of the European Ceramic Society 21, 719, 2001; COD 1526441). The relaxed volume is 2.0% larger. In the measured cell, the relaxed fractional coordinates put every atom within 0.07 Å of its measured place."], "notes_on_the_results": {"notes": ["Relaxed SmFeO₃: space group Pnma, 20 atoms in the primitive cell, 11.86 Å³ per atom, 7.12 g/cm³", "Neighbours: Sm has 8 O at 2.32 to 2.71 Å [1 more O at 3.19 Å]. Fe has 6 O (2 at 2.01, 2 at 2.02 and 2 at 2.07 Å) [FeO₆ octahedron]. O1 has 2 Fe at 2.01 Å (147° apart) and 2 Sm at 2.32 and 2.38 Å. O2 has 2 Fe at 2.02 and 2.07 Å (148° apart) and 3 Sm (1 at 2.36, 1 at 2.55 and 1 at 2.71 Å). The shortest Sm–Fe distance is 3.14 Å, Sm–Sm 3.80 Å and Fe–Fe 3.86 Å.", "Formation energy: −2.378 eV per atom, from rhombohedral Sm (space group R-3m), ferromagnetic bcc Fe (space group Im-3m) and O₂ molecules.", "Magnetism: antiferromagnetic, with no net moment. Spins are opposed in all of the Fe–Fe pairs at 3.86 Å and in all at 3.92 Å. The spins form alternating (110) layers, 2.3 Å apart. The pairs that O bridges at over 140° are Fe–O–Fe at 3.86 Å (147°) and 3.92 Å (148°), all opposed. The moments within atomic spheres, whose radii are about 0.4 of each atom's shortest bond and so grow with it, are Fe ±3.55 μB. Sm's 4f moment is left out, since its 4f electrons are held in the core.", "This is the lowest state found from 30 collinear starts. On one structure close to the final one, rougher runs with fewer k-points give the states these energies in meV per Fe, by the share of Fe–Fe pairs that are opposed: this order (all at 3.86 Å and all at 3.92 Å), −220; none at 3.86 Å and all at 3.92 Å, −123; half at 3.86 Å and half at 3.92 Å, −67; none at 3.86 Å and half at 3.92 Å, −52; parallel, 0. With each relaxed and with the full k-points, this state lies 168 meV per Fe below parallel spins. The list leaves out further states, from −45 up. In the list, the states at −123, −67, −52 and 0 are metals.", "Band gap (PBE): 0.60 eV, direct, at the zone-boundary point k = (0, 0.5, 0.5). Here k is in the reciprocal axes of the conventional cell."]}, "run_times": {"this_calculation": ["VASP, PBE single point, 38 runs: from 56 s (20 atoms, 24 k-points, spin-polarised, light settings) to 13 min (40 atoms, 32 k-points, spin-polarised, light settings) on 32 vCPUs, summing to 2.9 h.", "The learned potential PET-OMat, finite-difference Hessian to precondition DFT's relaxation, 3 runs (20 atoms): 8 to 14 s each on 4 vCPUs (AMD EPYC), summing to 32 s.", "VASP, PBE relaxation, 3 runs (20 atoms, spin-polarised): from 10 min (54 k-points, 5 steps) to 18 min (96 k-points, 7 steps) on 32 vCPUs (AMD EPYC), summing to 44 min.", "VASP, PBE single point with band energies (20 atoms, 90 k-points, bands at 198 k-points, spin-polarised): 21 min on 32 vCPUs (AMD EPYC).", "Together these used 128 vCPU-hours."]}}